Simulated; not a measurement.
{"formula": "La5As4O", "space_group": "I4", "property": "relaxed structure and formation energy", "method": {"name": "r²SCAN+rVV10", "program": "dft"}, "notes": ["A learned potential took the relaxation's first steps, and DFT finished it. No distortion of lower symmetry was looked for, except any that an order of spins or orbitals brings, so the crystal may be unstable against one.", "The hull is built from a list of measured and predicted phases of these elements, in the same method. Most of those were relaxed by a learned potential and then loosely by DFT, which in a few left the potential's cell as it was.", "The states at the Fermi level are averaged over about 0.1 eV.", "A label such as La1 counts that element's sites, in the structure's order.", "The formation energy is relative to double hcp La, grey As and O₂ molecules.", "Our list of phases has no other structure of this formula, so none was compared."], "structure": {"cell": {"a": 9.466, "c": 6.11}, "sites": [["La", "2a", 0, 0, 0], ["La", "8c", 0.0963, 0.2879, 0.4386], ["As", "8c", 0.0947, 0.3006, 0.9385], ["O", "2a", 0, 0, 0.3734]], "relaxed_in": "r²SCAN+rVV10", "before_relaxation": {"source": "a calculated one from the Alexandria database", "space_group": "I4", "cell": {"a": 9.515, "c": 6.142}, "sites": [["La", "2a", 0, 0, 0], ["La", "8c", 0.097, 0.2892, 0.4358], ["As", "8c", 0.0952, 0.301, 0.9357], ["O", "2a", 0, 0, 0.3663]]}}, "values": {"formation_energy_eV_per_atom": -2.009, "energy_above_hull_meV_per_atom": 85, "cohesive_energy_eV_per_atom": 5.63, "band_gap_eV": 0.0, "states_at_fermi_level_per_eV_per_atom": 0.24, "unenhanced_sommerfeld_coefficient_mJ_per_K2_per_mol_of_atoms": 0.57, "density_g_per_cm3": 6.13, "volume_Å3_per_atom": 27.38, "magnetic_order": "none", "dimensions_of_bonding": 3, "is_polar": true, "nearest_neighbours_Å": {"La–O": 2.28, "La–As": 3.01}, "neighbours": {"La1": "1 O at 2.28 Å and 4 As at 3.01 Å [LaOAs₄ square pyramid]", "La2": "1 O at 2.90 Å and 5 As (1 at 3.01, 1 at 3.04 and 3 at 3.06 Å) [LaOAs₅ octahedron, angles 84 to 100°]", "As": "6 La (2 at 3.01, 1 at 3.04 and 3 at 3.06 Å)", "O": "5 La (1 at 2.28 and 4 at 2.90 Å)"}, "shortest_distances_of_other_pairs_Å": {"La–La": 3.93}, "lowest_mixture_of_other_formulas": [{"formula": "LaAs", "space_group": "Fm-3m", "share_of_atoms": 0.8, "formation_energy_eV_per_atom": -1.834, "structure_is_from": "the Materials Project"}, {"formula": "LaO", "space_group": "Fm-3m", "share_of_atoms": 0.2, "formation_energy_eV_per_atom": -3.13, "structure_is_from": "the Materials Project"}], "energy_above_that_mixture_meV_per_atom": 85}, "notes_on_the_results": {"notes": ["Through its 4 As and 1 O, La1 shares edges with 8 La, and corners with 8 La (La–As–La 95 to 172°). Through its 5 As and 1 O, La2 shares edges with 11 La, and corners with 7 La (La–As/O–La 95 to 177°).", "No lower state came from starting with parallel spins."], "on_the_method": {"known_error": "On compounds with a large volume per atom in our tests, it missed measured formation enthalpies by 0.06 eV per atom and volumes by 1.7% on average. Its competing phases and elements may have used any of our builds. Put on one zero, their energies agreed within 0.13 meV per atom in nine of ten, but about one magnetic run in fifty ended in another state."}}, "run_times": {"relaxation_and_ground_state": ["The learned potential PET-MAD, first guess at the structure, which DFT may not use (10 atoms): 13 s on 4 vCPUs (AMD EPYC).", "r²SCAN+rVV10 single point, 2 runs (10 atoms): 23 s (160 k-points, light settings) and 25 s (32 k-points, spin-polarised) on 4 vCPUs (Intel Xeon).", "r²SCAN+rVV10 single point, 3 runs (10 atoms): from 7 s (160 k-points, spin-polarised, light settings) to 14 s (320 k-points) on 16 vCPUs, summing to 28 s.", "r²SCAN+rVV10 relaxation (10 atoms, 160 k-points, 6 steps): 14 s on 16 vCPUs (AMD EPYC).", "r²SCAN+rVV10 single point with band energies (10 atoms, 180 k-points, bands at 112 k-points): 16 s on 16 vCPUs (AMD EPYC).", "Together these used 20 vCPU-minutes."]}}